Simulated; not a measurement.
{"fragment": "CH3C(C)CH", "formula": "C4H4", "face": "Ru(10-15)", "about": "Part of a network of reactions for the thermal atomic layer deposition of Ru on itself. The slab was cut from the crystal at rev-vdW-DF2's lattice (a = 2.711, c = 4.276 Å), and is 7.2 Å thick, with its lowest 50% of atoms held. It has narrow (0001) terraces, between steps of both close-packed sorts. In rev-vdW-DF2's tests of this slab with Cl, CO and an adatom, a finer k-mesh than the energies' moved an energy of adsorption by up to 0.01 eV (0.6%), a wider cell (where the site was the same) by 0.01 eV (0.6%), and more held layers by 0.13 eV (7.0%), where the percentages are of those energies' mean size.", "method": "Plane-wave PAW DFT. rev-vdW-DF2 made the structures and vibrations, from starts that learned potentials proposed, and r²SCAN+rVV10, optB88-vdW and RPBE are single points on those structures. optB88-vdW is close kin to rev-vdW-DF2, so their agreement shows little, and RPBE has no dispersion, so it binds large fragments too weakly. A star marks what is adsorbed. Each fragment is alone in its cell on a clean face, where a film that grows is crowded and rough. Energies are electronic, with no zero-point energy unless they say so. The slab is Ru80, with its lowest 40 atoms held, in a cell of 1.35 nm² by 25 Å, with a dipole correction. Its k-mesh is 2×2 shifted for structures and 3×3 for energies, which are extrapolated from a Gaussian smearing of 0.2 eV. Each energy had a search for lower electronic states. rev-vdW-DF2's also tested for a magnet, and the other methods have spin only where it found one. Free molecules and solids were relaxed in rev-vdW-DF2 too, in cells and meshes of their own, and each method has one cutoff for them and the slab. Atoms count as bonded within 1.22 times the sum of their covalent radii plus 0.1 Å, and hollows of different stacking aren't told apart. Wavenumbers are with the slab held still, so by the reduced mass the stretch of a bond to one of its atoms is too low, by up to about half where that atom is much the lighter.", "search": "The learned potential PET-MAD relaxed 112 starts, which were made by docking it at random sites. It then tried 64 changes to the lowest. Another learned potential relaxed 144 more starts. DFT relaxed 4 of the proposed structures.", "known_errors": ["Against 9 binding energies of H, O and small molecules on Ru, Rh and Ir, derived from measurements, the mean absolute error was 0.33 eV (29% of the mean size) in rev-vdW-DF2, 0.49 (43%) in r²SCAN+rVV10, 0.33 (29%) in optB88-vdW and 0.29 (25%) in RPBE. In rev-vdW-DF2, all of them were too strong. RPBE's error is mostly that of NH₃ and two alkanes, which it binds too weakly or not at all. In rev-vdW-DF2, 7 differences between them of over 0.2 eV (0.61 on average) were 25% off, and 100% had the right sign. So rev-vdW-DF2 missed our pass mark (0.2 eV and 25%, with differences under 50% off and 85% right in sign). Trends between faces are barely tested. No measured case had a halogen, a precursor or a large ligand, or was on Mo or a compound.", "A random 75 early fragments were searched again, about three times as hard and from another seed. In rev-vdW-DF2 that found a state over 0.1 eV lower (3% of a mean formation energy) in 6 of them, by at most 0.8 eV. The larger ones among them had had about 50 to 65 starts on PET-MAD, where later ones have 112."], "first_starts_that_became_something_else_on_PET-MAD": {"cyclo[C(CH3)CCH]*": 4, "CH3CCHC*": 1}, "formation_energy_eV": {"reaction": "4 CH4(g) → CH3C(C)CH* + 6 H2(g)", "rev-vdW-DF2": 2.42, "r²SCAN+rVV10": 2.73, "optB88-vdW": 2.52, "RPBE": 3.89, "range": "1.47 eV, 51% of their mean size (0.31 eV without RPBE)", "signs": "agree"}, "in_rev-vdW-DF2": {"bonded": "C to 3 Ru; C to 2 Ru", "bonds_to_the_slab_Å": {"C1–Ru(s)": [1.99, 2.05, 2.05], "C3–Ru(s)": [2.03, 2.2]}, "own_bonds_Å": {"C1–C2": 1.44, "C2–C3": 1.42, "C3–H4": 1.1, "C2–C5": 1.51, "C5–H6": 1.1, "C5–H7": 1.1, "C5–H8": 1.1}, "bader_charge_e": -0.76, "bader_charges_e": {"C1": -0.5, "C2": -0.03, "C3": -0.34, "H4": 0.04, "C5": 0.02, "H6": 0.01, "H7": 0.02, "H8": 0.02}, "work_function_eV": {"clean": 4.87, "with_it": 4.62}, "d_band_centre_of_the_bonded_atoms_when_clean_eV": -1.45, "largest_move_of_a_slab_atom_Å": 0.13, "wavenumbers_cm-1": "81 149 179 267 288 347 371 498 560 618 734 884 972 987 1055 1265 1291 1340 1412 1415 2914 2967 2968 3017", "poses_and_their_eV_above_it_on_the_structures_mesh": [["C to 3 Ru; C to 2 Ru", 0.0], ["C to 3 Ru; C to 1 Ru; C to 2 Ru", 0.29], ["C to 3 Ru; C to 2 Ru", 0.3], ["C to 3 Ru; C to 1 Ru; C to 2 Ru", 0.34]], "structure_Å": "C1 0.00 0.00 -0.02; C2 0.75 -0.29 1.18; C3 1.97 0.42 1.36; H4 2.41 0.42 2.37; C5 0.15 -1.14 2.26; H6 0.91 -1.47 2.98; H7 -0.62 -0.55 2.80; H8 -0.36 -2.02 1.84; Ru(s) 0.58 -1.32 -1.48; Ru(s) 0.29 1.46 -1.43; Ru(s) -1.88 -0.17 -0.65; Ru(s) 2.88 -0.99 -0.07; Ru(s) 2.64 1.66 -0.10"}, "run_times": ["a search for a fragment's poses with the learned potential PET-MAD (88 atoms): 488 s on 16 vCPUs (Intel Xeon).", "relaxations with a learned potential, and not DFT (88 atoms): 27 s on one shared H100.", "rev-vdW-DF2 relaxation of a slab, 5 runs (80 to 88 atoms): 45 to 431 s each on 16 vCPUs (AMD EPYC, Intel Xeon).", "rev-vdW-DF2 single point on a slab, with a search for lower electronic states, 3 runs (80 to 88 atoms): 31 to 428 s each on 16 vCPUs (AMD EPYC).", "r²SCAN+rVV10 single point on a slab, with a search for lower electronic states, 2 runs (80 to 88 atoms): 170 to 266 s each on 16 vCPUs (AMD EPYC).", "optB88-vdW single point on a slab, with a search for lower electronic states, 2 runs (80 to 88 atoms): 45 to 115 s each on 16 vCPUs (AMD EPYC, Intel Xeon).", "RPBE single point on a slab, with a search for lower electronic states, 2 runs (80 to 88 atoms): 39 to 119 s each on 16 vCPUs (AMD EPYC, Intel Xeon).", "rev-vdW-DF2 force constants of an adsorbate by finite differences in the DFT code, 2 runs (88 atoms): 680 to 856 s each on 16 vCPUs (AMD EPYC, Intel Xeon)."]}